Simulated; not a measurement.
{"formula": "Rb2NpS4", "space_group": "I4/mmm", "property": "effective masses", "method": {"name": "r²SCAN+rVV10 without spin–orbit coupling or phonons, as the bare bands' conductivity masses, averaged over each edge's carriers at 300 K", "program": "The DFT code and BoltzTraP2 26.3.1", "known_error": "We have no test on magnets or on bands as narrow as its electrons', whose masses depend strongly on the functional, and whose real carriers often hop as small polarons."}, "notes": ["A carrier's mass is the harmonic mean over directions.", "The distance to the next band is the least at one k-point, among the states within 0.1 eV of the edge.", "The moments are held in their order, which a real crystal may have lost at 300 K. Another order, even of nearly the same energy, can halve or double a heavy mass.", "Values are capped at 50 mₑ. A heavier mass is only rough, and the interpolation's noise can make it far too light.", "In reality an actinide's 5f bands are much changed by spin–orbit coupling and by correlation, which are left out, so the figures for any edge that is made of them are only a rough guide.", "The remaining notes are on the crystal's structure and ground state.", "A partly filled 5f shell has several states in r²SCAN, and a calculation can end in one that is up to 0.1 eV per atom above the lowest, with another gap and another ranking of the magnetic orders.", "The ground state's moments on neptunium are the spins alone, without the orbital moments that spin–orbit coupling brings. The real moments on neptunium, and their order, may be quite different, or they may vanish.", "r²SCAN puts the filled 5f levels of neptunium too high and the empty ones too low, so the real gap may be much wider than r²SCAN's.", "The ground state's two gaps alone don't show whether spin–orbit coupling has inverted the bands.", "With spin–orbit coupling a gap in r²SCAN+rVV10 is usually too narrow, unless the bands are inverted, so it needn't be nearer the real one than the gap without.", "r²SCAN+rVV10 can choose the wrong magnetic order, or give one to a crystal that really has none."], "caution": "Some of these results are doubtful; see the notes after them.", "structure": {"cell": {"a": 5.129, "c": 16.317}, "sites": [["Rb", "4e", 0, 0, 0.3545], ["Np", "2a", 0, 0, 0], ["S", "4c", 0, 0.5, 0], ["S", "4e", 0, 0, 0.1497]], "relaxed_in": "r²SCAN+rVV10", "starting_structure": "a calculated one from the Alexandria database"}, "values": {"electron_mass_mₑ": 5.1, "electron_masses_by_direction_mₑ": {"in the ab plane": 3.4, "along c": "over 50"}, "electron_density_of_states_mass_mₑ": 16, "effective_density_of_conduction_states_at_300_K_per_cm3": 1.6e+21, "distance_to_the_next_conduction_band_of_its_spin_eV": 0.0, "hole_mass_mₑ": 1.2, "hole_masses_by_direction_mₑ": {"in the ab plane": 1.1, "along c": 1.2}, "hole_density_of_states_mass_mₑ": 1.7, "effective_density_of_valence_states_at_300_K_per_cm3": 5.6e+19, "distance_to_the_next_valence_band_of_its_spin_eV": 0.05}, "ground_state": {"method": "r²SCAN+rVV10", "program": "dft", "energy_above_hull_meV_per_atom": 117, "magnetic_order": "antiferromagnetic"}, "notes_on_the_results": {"notes": ["Spin–orbit coupling, which is left out, takes much of r²SCAN+rVV10's gap, so the real masses may be far from these, and even several times lighter.", "Electrons: 3.42 mₑ in the ab plane and 460 along c, with a harmonic mean of 5.11. Their density-of-states mass, with all bands and valleys, is 15.9 mₑ. At the edge's own wavevector, the next band of its spin lies 0.39 eV higher. Among the states within 0.1 eV of the edge, that vertical distance falls to zero.", "HSE06 puts a band edge in another valley, so the masses may differ from these.", "The gap of these bands, 0.44 eV, is well under HSE06's, 1.00, so their edges may be other states than the real ones, or have other shapes.", "The magnetic cell is twice as large as the crystal's primitive cell. That folds the bands, so the next band can be the same one, brought from another wavevector."]}, "run_times": {"this_property": ["r²SCAN+rVV10 single point with band energies, 6 runs (14 atoms, 200 k-points, spin-polarised): from 33 s (bands at 183 k-points) to 63 s (bands at 124 k-points) on 16 vCPUs, summing to 4.9 min.", "BoltzTraP2, band interpolation and Boltzmann transport (14 atoms, 12 bands, 554 irreducible k-points): 12 s on 4 vCPUs (AMD EPYC).", "Together these used 79 vCPU-minutes."]}}